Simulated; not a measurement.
{"formula": "Y3RhSn3", "space_group": "C2/m", "property": "Bader charges", "method": {"name": "r²SCAN, with Bader's analysis of the density", "program": "our DFT code", "known_error": "In our tests on over 100 crystals, our DFT code's and VASP's mean charges of an element differed by 0.01 e in the median, and by about 0.3 e at most, in perchlorates, where our DFT code's match a calculation with all the electrons."}, "notes": ["Sites are numbered by element in the order of the structure's list, and are given only where an element's atoms differ by 0.05 e or more.", "A Bader charge is not an oxidation state: in a salt it's usually smaller, and in an alloy it also counts how the atoms share the space.", "Our own script averages the atoms' charges, and gives any maximum of the density on a bond between two like atoms of a non-metal or metalloid to those atoms.", "Electrons between the atoms, as in an electride, count as an atom's unless the density has a maximum there.", "The values leave out spin–orbit coupling."], "values": {"mean_charges_e": {"Y": 1.6, "Rh": -1.43, "Sn": -1.12}, "charges_of_unlike_sites_e": {"Y1": 1.65, "Y2": 1.52, "Y3": 1.62, "Sn1": -0.43, "Sn2": -1.5, "Sn3": -1.42}, "mean_basin_volumes_Å3": {"Y": 17.5, "Rh": 25.6, "Sn": 32.4}}, "structure": {"cell": {"a": 11.123, "b": 4.479, "c": 14.891, "beta": 109.22}, "sites": [["Y", "4i", 0.0235, 0, 0.3812], ["Y", "4i", 0.0985, 0, 0.9218], ["Y", "4i", 0.2373, 0, 0.2389], ["Rh", "4i", 0.2572, 0, 0.6134], ["Sn", "4i", 0.3535, 0, 0.4627], ["Sn", "4i", 0.3722, 0, 0.9234], ["Sn", "4i", 0.4764, 0, 0.7644]], "relaxed_in": "r²SCAN", "starting_structure": "a calculated one from the Alexandria database"}, "ground_state": {"method": "r²SCAN", "program": "our DFT code", "energy_above_hull_meV_per_atom": 13, "magnetic_order": "none"}, "run_times": {"this_property": ["Our DFT code, r²SCAN single point with Bader charges (14 atoms, 288 k-points): 27 s on 16 vCPUs (AMD EPYC)."]}}